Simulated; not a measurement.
{"material": "amorphous SiO₂/largely crystalline HfO₂ with an oxide layer of 50% Al and 50% Ga", "family": "dipole layers between amorphous silica and largely crystalline hafnia", "design": {"dopant": "Ga", "codopant": "Al", "share": 50}, "added_cations_1e14_per_cm2": {"Al": 3.63, "Ga": 3.63}, "method": "Learned potentials made this structure. NEP89 quenched the two films, and PET-MAD relaxed them, and then, with every mass set to 25 u, melted the middle of the stack at 5000 K, held it at 3200 K for 4.5 ps, cooled it to 1400 K in 9 ps and then to 100 K, and relaxed it. r²SCAN at 500 eV (PAW, Γ point, dipole correction) then relaxed it for up to 12 steps, towards 0.12 eV/Å. Atoms tagged 0 stayed where the potentials put them, and those tagged 2 moved as one body. The undoped stacks' and crystalline oxides' values were calculated beforehand in the DFT code, with the same PAW files. A threshold shift is the vacuum step of a blank, which is the same stack with a layer of HfO₂, less this stack's.", "check_against_measurements": "This method missed its check: for six elements, differences between mean shifts were 0.32 V off, where 0.25 was allowed and predicting no change gives 0.44. That supports a large change's direction, and not its size. The other quantities are unchecked. Measured with Al alone, in other stacks: +40 mV for each 10¹⁴/cm² (Suarez-Segovia et al., IEEE Electron Device Letters), and +0.12 V for 0.56 nm of its oxide (Zheng et al., IEEE Transactions on Electron Devices, 2022). No measured shift was compared for Ga.", "limits": "There is no silicon channel, gate metal or fixed charge, and the layer was put at the interface by hand. The potentials have no explicit long-range electrostatics. PET-MAD's energies favour large dipoles more than r²SCAN's do, so it probably exaggerates differences between layers. The slab's free faces can set its gap. The melt's height is fixed by an assumed volume for each oxide, which the added thickness mostly repeats.", "note": "This is one small glass. Its step scatters from glass to glass by 0.6 to 1.2 V, depending on the layer, so only the mean of many is a prediction. A state's shares are as the DFT code divides it among the atoms, and another division would give other shares.", "zero_of_the_shifts": "The blank only adds HfO₂ to HfO₂, which should shift nothing, yet its vacuum step lies 0.26 ± 0.05 V from that of the stack with no layer, for an unknown cause. So the zero of these shifts is unsure by about that much, and those from the blank were mostly more negative than the measured ones.", "threshold_shift_of_all_cells_V": {"mean": 0.173, "standard_error": 0.076, "cells": 128, "mean_from_the_stack_with_no_layer": 0.437}, "r2SCAN": {"vacuum_step_hafnia_less_silica_eV": -1.314, "slab_gap_eV": 4.37, "highest_filled_state_shares": {"O": 0.95, "Si": 0.01, "Hf": 0.02, "Al": 0.0, "Ga": 0.01}, "lowest_empty_state_shares": {"O": 0.42, "Si": 0.0, "Hf": 0.56, "Al": 0.0, "Ga": 0.02}, "threshold_shift_V": 0.298, "largest_force_left_eV_per_angstrom": 0.113, "dopants": {"Al": {"effective_coordination_number": 3.81, "oxygen_bond_angstrom": 1.771, "share_of_its_oxygens_on_Si": 0.5, "share_of_its_oxygens_on_Hf": 0.38}, "Ga": {"effective_coordination_number": 4.39, "oxygen_bond_angstrom": 1.89, "share_of_its_oxygens_on_Si": 0.29, "share_of_its_oxygens_on_Hf": 0.5}}, "Si_O_Si_bridges": 43, "oxygens_on_one_Si": 11, "O_O_bonds": 0}, "structure_from_the_learned_potentials": {"cell_angstrom": [10.5, 10.5, 29.0], "elements": "O Si O O O Si Si Si Si O O Si O O O O Si O O O O O O Si O Si O O O O O Si O O O O Si O O Si O O Si O Si Si O O O Si Si Si Si O Si Si O Si O O O Si Si O O O O O O O O O O Hf O O O Hf Hf Hf O O O Hf O O O O Hf Hf Hf Hf O Hf Hf O O O O O Hf Hf O O O Hf Hf Hf O O O O O O O Hf O O O O O O O Hf O O Hf Hf Hf O O Hf O O O O Hf O O O O O O Hf Al O O O O O Al O Ga Ga Al O Ga O O O O Al Ga O", "tags": "10011101111111000001100011010111011110101011100001010001110100000111000122221112212121111111212211222121222122221112111221121212211122112211221211111111111111111111", "positions_angstrom": [[4.718, 0.189, 12.062], [4.524, 10.298, 6.107], [1.972, 4.996, 6.653], [3.189, 0.159, 9.936], [4.633, 3.838, 11.02], [2.05, 2.242, 13.591], [3.104, 3.962, 7.224], [9.412, 5.762, 11.935], [5.526, 9.266, 11.676], [1.004, 8.386, 10.489], [8.541, 5.998, 13.285], [1.021, 8.669, 12.07], [10.088, 8.997, 12.62], [7.508, 2.336, 10.448], [4.598, 0.019, 7.745], [3.506, 0.895, 5.444], [0.924, 6.164, 7.118], [7.426, 4.479, 6.5], [9.435, 8.549, 8.817], [0.474, 5.487, 12.223], [7.069, 9.298, 12.037], [1.912, 10.171, 7.049], [0.801, 6.593, 8.688], [9.848, 1.529, 6.452], [0.103, 7.059, 17.838], [7.205, 5.133, 13.761], [3.828, 8.836, 5.883], [4.476, 4.872, 15.42], [4.62, 3.964, 6.556], [10.474, 1.977, 18.112], [4.815, 6.085, 10.373], [10.396, 7.555, 9.648], [3.237, 8.404, 8.402], [3.359, 1.921, 14.624], [8.537, 4.526, 11.39], [3.285, 5.531, 12.641], [3.212, 0.469, 11.524], [7.57, 10.186, 7.701], [7.167, 3.519, 14.006], [2.565, 8.672, 6.927], [8.767, 0.927, 12.604], [9.697, 3.078, 6.858], [8.729, 1.366, 11.018], [4.675, 8.18, 12.526], [4.672, 5.302, 11.849], [2.15, 1.126, 6.327], [9.974, 0.565, 7.765], [9.91, 5.659, 6.735], [6.497, 2.114, 7.088], [4.719, 4.638, 9.581], [7.138, 0.727, 6.517], [5.636, 5.761, 16.09], [8.919, 4.444, 7.206], [8.658, 4.427, 8.825], [4.135, 9.626, 9.03], [8.617, 3.529, 10.159], [5.294, 9.123, 10.037], [1.763, 5.604, 13.233], [6.092, 4.233, 8.703], [2.271, 9.781, 12.278], [2.488, 2.455, 7.223], [8.942, 10.105, 8.583], [6.124, 3.7, 7.159], [1.508, 7.546, 6.444], [8.492, 1.073, 5.672], [9.864, 2.477, 10.535], [8.8, 0.046, 10.125], [9.409, 6.826, 10.71], [3.309, 4.565, 8.689], [6.03, 0.002, 5.571], [0.724, 1.404, 5.594], [1.721, 3.844, 13.718], [3.632, 2.795, 21.738], [5.382, 3.912, 22.019], [0.136, 5.322, 21.537], [5.376, 5.282, 23.488], [1.901, 1.436, 19.757], [7.083, 0.291, 19.424], [6.968, 5.814, 19.409], [7.135, 1.329, 23.129], [7.133, 0.072, 21.547], [5.449, 1.493, 19.108], [1.881, 0.032, 23.501], [3.93, 0.294, 16.026], [7.13, 8.046, 21.73], [5.385, 9.511, 19.728], [3.474, 9.437, 17.77], [8.231, 9.156, 14.685], [0.58, 4.473, 15.703], [3.607, 0.325, 19.356], [0.074, 5.598, 19.413], [1.803, 8.125, 18.337], [3.621, 5.322, 21.538], [1.837, 2.903, 18.273], [8.886, 3.91, 22.022], [8.879, 5.285, 23.489], [8.692, 1.464, 19.711], [5.554, 4.221, 19.894], [8.888, 0.033, 23.499], [5.383, 0.033, 23.502], [5.38, 9.163, 22.029], [3.61, 5.506, 19.421], [3.629, 0.071, 21.545], [5.239, 6.81, 19.655], [0.135, 2.795, 21.74], [3.626, 6.574, 23.123], [1.883, 3.913, 22.026], [0.087, 0.416, 19.459], [0.134, 0.073, 21.541], [0.129, 8.047, 21.733], [5.386, 2.475, 23.549], [1.875, 7.726, 23.552], [7.13, 7.502, 18.094], [3.409, 6.893, 17.915], [5.664, 9.985, 16.461], [3.634, 1.326, 23.129], [8.91, 4.184, 19.758], [7.535, 2.967, 17.582], [7.033, 5.688, 15.275], [1.885, 2.475, 23.556], [5.38, 7.723, 23.551], [6.033, 5.126, 17.587], [7.918, 10.023, 17.722], [7.128, 6.576, 23.118], [3.19, 9.433, 14.891], [7.125, 5.321, 21.533], [5.125, 8.103, 17.923], [8.881, 9.163, 22.025], [0.135, 1.324, 23.129], [1.98, 9.412, 19.9], [3.098, 1.344, 17.571], [8.99, 8.271, 18.312], [7.137, 2.796, 21.735], [8.876, 7.725, 23.55], [8.057, 1.283, 15.331], [1.803, 4.191, 19.878], [1.878, 9.163, 22.026], [3.628, 8.046, 21.739], [5.302, 2.449, 16.335], [1.316, 6.015, 14.756], [1.879, 5.283, 23.499], [8.884, 2.476, 23.556], [8.894, 9.424, 19.951], [0.128, 6.577, 23.123], [3.816, 3.327, 15.755], [3.716, 3.888, 18.165], [1.868, 7.533, 12.927], [1.796, 6.697, 19.766], [0.741, 1.394, 14.007], [5.249, 7.309, 16.139], [8.475, 9.536, 13.025], [0.219, 9.548, 18.011], [9.466, 1.827, 14.196], [5.55, 3.199, 18.213], [3.258, 8.574, 13.413], [8.867, 6.714, 19.684], [7.138, 2.839, 15.722], [9.596, 3.462, 15.016], [2.575, 1.833, 12.09], [2.105, 3.389, 16.268], [0.259, 4.444, 17.731], [8.976, 2.838, 18.597], [7.429, 10.128, 15.914], [5.958, 5.502, 12.785]]}, "structure_after_r2SCAN": {"cell_angstrom": [10.5, 10.5, 29.0], "elements": "O Si O O O Si Si Si Si O O Si O O O O Si O O O O O O Si O Si O O O O O Si O O O O Si O O Si O O Si O Si Si O O O Si Si Si Si O Si Si O Si O O O Si Si O O O O O O O O O O Hf O O O Hf Hf Hf O O O Hf O O O O Hf Hf Hf Hf O Hf Hf O O O O O Hf Hf O O O Hf Hf Hf O O O O O O O Hf O O O O O O O Hf O O Hf Hf Hf O O Hf O O O O Hf O O O O O O Hf Al O O O O O Al O Ga Ga Al O Ga O O O O Al Ga O", "tags": "10011101111111000001100011010111011110101011100001010001110100000111000122221112212121111111212211222121222122221112111221121212211122112211221211111111111111111111", "positions_angstrom": [[4.74, 0.344, 11.996], [4.524, 10.298, 6.107], [1.972, 4.996, 6.653], [3.188, 0.198, 9.888], [4.688, 3.971, 11.031], [2.12, 2.459, 13.478], [3.104, 3.962, 7.224], [9.518, 5.86, 11.894], [5.56, 9.414, 11.67], [1.035, 8.436, 10.453], [8.639, 6.167, 13.21], [1.068, 8.791, 12.018], [10.13, 9.088, 12.569], [7.571, 2.412, 10.489], [4.598, 0.019, 7.745], [3.506, 0.895, 5.444], [0.924, 6.164, 7.118], [7.426, 4.479, 6.5], [9.435, 8.549, 8.817], [0.599, 5.718, 12.141], [7.1, 9.472, 12.046], [1.912, 10.171, 7.049], [0.801, 6.593, 8.688], [9.848, 1.529, 6.452], [0.169, 7.426, 17.702], [7.254, 5.381, 13.66], [3.828, 8.836, 5.883], [4.526, 5.168, 15.273], [4.62, 3.964, 6.556], [10.522, 2.344, 17.97], [4.828, 6.184, 10.244], [10.425, 7.587, 9.629], [3.237, 8.404, 8.402], [3.436, 2.203, 14.505], [8.771, 4.517, 11.428], [3.403, 5.747, 12.584], [3.231, 0.598, 11.452], [7.57, 10.186, 7.701], [7.158, 3.787, 13.932], [2.565, 8.672, 6.927], [8.873, 1.015, 12.568], [9.697, 3.078, 6.858], [8.783, 1.399, 10.976], [4.723, 8.358, 12.562], [4.751, 5.482, 11.756], [2.15, 1.126, 6.327], [9.974, 0.565, 7.765], [9.91, 5.659, 6.735], [6.497, 2.114, 7.088], [4.729, 4.687, 9.55], [7.138, 0.727, 6.517], [5.666, 6.087, 15.94], [8.919, 4.444, 7.206], [8.658, 4.427, 8.825], [4.135, 9.626, 9.03], [8.719, 3.557, 10.166], [5.308, 9.178, 10.047], [1.882, 5.816, 13.155], [6.092, 4.233, 8.703], [2.286, 9.936, 12.228], [2.488, 2.455, 7.223], [8.942, 10.105, 8.583], [6.124, 3.7, 7.159], [1.508, 7.546, 6.444], [8.492, 1.073, 5.672], [9.94, 2.453, 10.429], [8.786, 0.061, 10.116], [9.402, 6.875, 10.651], [3.309, 4.565, 8.689], [6.03, 0.002, 5.571], [0.724, 1.404, 5.594], [1.798, 4.058, 13.565], [3.693, 3.197, 21.588], [5.443, 4.314, 21.87], [0.196, 5.724, 21.388], [5.436, 5.685, 23.338], [1.956, 1.818, 19.626], [7.135, 0.681, 19.29], [7.031, 6.196, 19.264], [7.196, 1.731, 22.979], [7.193, 0.474, 21.397], [5.492, 1.877, 18.992], [1.942, 0.434, 23.351], [3.973, 0.618, 15.919], [7.19, 8.448, 21.58], [5.456, 9.89, 19.594], [3.543, 9.796, 17.656], [8.325, 9.352, 14.68], [0.604, 4.705, 15.573], [3.666, 0.693, 19.23], [0.136, 5.978, 19.257], [1.863, 8.497, 18.202], [3.681, 5.725, 21.388], [1.894, 3.258, 18.151], [8.946, 4.312, 21.872], [8.939, 5.687, 23.34], [8.749, 1.846, 19.586], [5.617, 4.605, 19.747], [8.948, 0.435, 23.349], [5.443, 0.435, 23.352], [5.44, 9.565, 21.88], [3.667, 5.884, 19.27], [3.69, 0.473, 21.396], [5.3, 7.186, 19.499], [0.195, 3.198, 21.59], [3.686, 6.976, 22.973], [1.943, 4.315, 21.876], [0.135, 0.786, 19.311], [0.194, 0.475, 21.392], [0.189, 8.449, 21.583], [5.447, 2.878, 23.399], [1.935, 8.128, 23.403], [7.192, 7.857, 17.923], [3.462, 7.252, 17.77], [5.708, 10.294, 16.332], [3.694, 1.728, 22.979], [8.966, 4.566, 19.6], [7.581, 3.295, 17.454], [7.063, 6.024, 15.131], [1.946, 2.877, 23.406], [5.441, 8.125, 23.401], [6.078, 5.482, 17.444], [7.966, 10.394, 17.606], [7.188, 6.978, 22.968], [3.201, 9.725, 14.839], [7.186, 5.724, 21.384], [5.189, 8.453, 17.758], [8.941, 9.566, 21.876], [0.195, 1.726, 22.98], [2.034, 9.797, 19.755], [3.154, 1.695, 17.444], [9.051, 8.639, 18.165], [7.197, 3.199, 21.585], [8.936, 8.127, 23.4], [8.104, 1.541, 15.211], [1.859, 4.582, 19.728], [1.939, 9.566, 21.876], [3.688, 8.448, 21.589], [5.349, 2.751, 16.224], [1.453, 6.209, 14.69], [1.94, 5.686, 23.35], [8.944, 2.878, 23.406], [8.96, 9.804, 19.801], [0.189, 6.98, 22.973], [3.871, 3.624, 15.634], [3.769, 4.248, 18.023], [1.956, 7.707, 12.894], [1.858, 7.084, 19.629], [0.832, 1.612, 13.953], [5.262, 7.632, 15.982], [8.54, 9.658, 13.003], [0.282, 9.923, 17.868], [9.55, 2.015, 14.102], [5.605, 3.568, 18.079], [3.3, 8.786, 13.417], [8.928, 7.1, 19.539], [7.175, 3.082, 15.614], [9.651, 3.692, 14.813], [2.612, 1.982, 11.984], [2.156, 3.673, 16.13], [0.313, 4.797, 17.583], [9.026, 3.201, 18.466], [7.477, 10.405, 15.808], [6.083, 5.76, 12.602]]}, "run_times": ["melt and quench of 2 cells with the learned potential PET-MAD, 64 runs (164 atoms): 2,013 to 5,082 s each on 4 vCPUs (AMD EPYC, Intel Xeon).", "r²SCAN relaxation, 128 runs (164 atoms): 107 to 628 s each on 16 vCPUs (AMD EPYC, Intel Xeon).", "HSE06 single point, 4 runs (164 atoms): 346 to 918 s each on 16 vCPUs (AMD EPYC, Intel Xeon)."]}